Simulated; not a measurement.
{"title": "A matched pair for the selective deposition of In₂O₃: InMe₃, with SiMe₃(NMe₂) as the inhibitor, on Mo(110) and on SiO₂", "precursor": "InMe₃ [trimethylindium]", "inhibitor": "SiMe₃(NMe₂) [(dimethylamino)trimethylsilane]", "co-reactant": "H₂O [water]", "series": ["Selective deposition: each precursor, after SiMe₃(NMe₂) [(dimethylamino)trimethylsilane], on two surfaces. The first is bare Mo(110), and the second is amorphous SiO₂ with 4.1 OH per nm²"], "method": "Plane-wave PAW DFT, on periodic slabs. Learned potentials quenched any glass and proposed the poses and paths, and r²SCAN+rVV10 refined the lowest, so it gives the structures, bond lengths and charges. The other functionals' energies are single points on those structures, with hybrids only where the slab has a gap. A lower pose or path may exist, and only a few sorts of first reaction were searched. On a layer those were up to three sorts at what is left of the surface, and one attack on the inhibitor.", "known_errors": "Such calculations failed our test of whether they predict a measured selectivity. A kinetic rule, which we fixed beforehand, turned their energies into a call of growth on one surface, on the other, or with no selectivity. It was right for 22 of 50 published cases (44%), where always saying “no selectivity” is right for 25. Of the 25 selective cases it got 6 and had 3 backwards, and it called 9 of the other 25 selective. Where all the functionals agreed it was right for 19 of 38. On 24 further cases it got 11, as does that same guess. This tests the slabs, the energies and that rule together, and says nothing of any one energy's accuracy. The simpler comparisons of rates that are given here weren't tested themselves, and neither they nor the methods' agreement should be read as a forecast of whether or where a film grows. Each surface is one small, ideal patch, which is taken to stay as it is. A rate is that of the most reactive site that was found, however scarce, so a face with few such sites can seem as reactive as one with many. Steps, grain boundaries, dirt, later reactions, the precursor's decomposition in the gas and the growth of nuclei are left out, so a ratio of first steps' rates isn't a film's selectivity. This method's transition states missed our check against measurements: r²SCAN+rVV10 put 18 of 19, mostly of small molecules on silicon and metals, lower against the gas than experiments do, and was off by 0.38 eV on average (76% of their mean size, or 3.7 decades in a rate at 250 °C), and rev-vdW-DF2 by 0.30 eV (59%). A second check judged r²SCAN+rVV10's mean errors by pass marks that we fixed beforehand. Its measurements are mostly of small molecules, and its desorptions mostly of weakly bound ones, near 200 K. The 55 free-energy barriers to desorption from metals were 22% off, mostly too high, which passes, but is no better than guessing one value for all (rev-vdW-DF2 was 30% off, mostly too low, and misses). Without Au and Ag r²SCAN+rVV10's error is 32%, which would miss. The 31 on bare oxides and graphite were 18% off, which passes (rev-vdW-DF2 was 29% off, and misses). The 20 prefactors of desorption were 1.5 decades off, mostly too high, which only just passes, but is no better than guessing one value for all. The 16 free-energy barriers to a first reaction on metals were 26% off, mostly too low, which misses (rev-vdW-DF2 was 26% off, mostly too low, and misses). The 14 free-energy barriers to a layer's decomposition on metals were 51% off, mostly too high, which misses, and is no better than guessing one value for all (rev-vdW-DF2 was 50% off, and misses). The worst was four times too high, in a perfect layer that left its fragments no free site, and 3 more layers gave no value. The 10 chances that a precursor reacts at a collision were 4.2 decades off, too high in 8, which misses, and is no better than guessing one value for all (rev-vdW-DF2 was 4.0 decades off, too high in 8, and misses). About half of those references are our estimates from the dose that saturates a face, whereas the calculation is for its best site. The 12 chances that H₂ or CH₄ reacts at a collision with a metal were 1.6 decades off, too high in 12, which passes (rev-vdW-DF2 was 1.0 decades off, too high in 10, and passes). The 43 full layers' densities were 27% off, which misses. On metals the outcome was right for 42 of 43 molecules that react on heating, and 18 of 27 that leave whole, which misses. Another 5 of its slowest cases hadn't ended. No rate was checked for a precursor of Mo, Ru or Hf, on a native oxide, or for any precursor on a layer. The SiO₂ slab isn't in its lowest form. The values here count from the slab as it was prepared, unless they say otherwise.", "definitions": "Energies are electronic ones, in eV, with no zero-point term. A binding energy, a top and a reaction energy count from the surface and the molecule apart, and are negative where they lie lower. A reaction's top is its highest saddle, or what stands in for one, and its products may lie higher still. Its barrier is that top above the whole molecule's bound state, as it's given. No barrier was searched between that state and the gas or a path's start, so the desorption barrier is taken as the binding's size. A reaction's values are those of the site where its path was followed, and its product may lie lower at another. A table of the fastest reaction's rates takes each method's own fastest at each temperature. But on a layer each reaction's way in from the gas was followed too, and gives the top where it's the harder step. A layer's loss counts from the intact layer, with any co-reactant apart. It's that of one of the better-held molecules, so a weaker one may go sooner, and the last ones later. A method that has no value for it is given r²SCAN+rVV10's in the fates. Those and the uptakes are a freshly dosed layer's, before any co-reactant. A star marks what is bound to the surface, and ·H a molecule or ligand that has taken up a hydrogen.", "rates": {"about": "Rates are by transition-state theory, from each named method's energies on r²SCAN+rVV10's structures, with a value for each temperature. The spread is the range of the methods' logarithms. rev-vdW-DF2 and optB88-vdW are close kin, so their agreement shows little. Gases are ideal, with their translation, rigid rotation, symmetry number and spin. Calculated vibrations are r²SCAN+rVV10's harmonic ones, of the whole molecule and of the surface's light atoms that it engages. A small imaginary one counts as real, and any under 50 cm⁻¹ is raised to that. Estimated vibrations come from a rule of ours, which turns a gas's rigid motions into soft vibrations and is fitted to calculated ones, so their prefactors are only typical ones. On 919 calculated states, most of them outside that fit, it misses the free energy's thermal part by 12% on average (about 13-fold in a rate at 280 °C), and by far more with bulky ligands, so it's shifted to match a like calculated state where there is one. For a bulky precursor that is bonded or reacting on an insulator's layer, that shift instead comes from fits of ours to how tightly its structure is held, made on about 4,000 calculated states. With each face left out in turn, they miss those states' thermal part by 5% on average (about threefold in a rate at 250 °C). They're less sure in the most crowded states, and at a top that is no saddle. On a conductor's layer the same fits are used, and are less sure, since they were made on insulators. They're corrected there by half of their mean miss on the clean face, for that precursor or else for others. Every site is taken to cover 0.2 nm², to match the calculated one, to ignore its neighbours and to trap each molecule that strikes it while it's empty. Desorption follows from that by detailed balance. “At once” marks a constant over kT/h, about 10¹³ s⁻¹, where this theory fails and no spread is given. A reaction's rate is how fast an unreacted site is converted for good, if that were its only reaction. A product can fall back until its by-product leaves, or until a further step uses it up, which is assumed to take a second. Only the time that a site spends unreacted is counted, so a rate can exceed that step's. A reaction with no barrier, whose product lies below the bound molecule, is taken straight from the gas, with no wait as that molecule, so its rate is an upper limit. A layer's group that leaves as a molecule counts as lost only once it's in the gas. An H atom that splits off an arriving molecule on a metal is assumed not to return. The rate includes the wait for a molecule, so it can't exceed the collisions, and methods that all reach that limit may still differ on the barrier. Tunnelling, other conformers and a weakly bound molecule's free gliding are left out, so the spread isn't the whole error. These are single steps on an ideal face, and not rates of growth.", "celsius": [150, 250, 350], "pressures_Pa": {"precursor": 10, "inhibitor": 100, "co-reactant": 100}}, "surfaces": {"Mo(110)": {"is": "bare Mo(110)", "work_function_eV": {"r²SCAN+rVV10": 4.74}}, "SiO₂": {"is": "amorphous SiO₂ with 4.1 OH per nm²", "note": "This is one patch of 1.5 nm² of one glass, whose sites differ from each other and from other patches'. It has strained small rings, and hollows about 5 Å deep.", "slab's_band_edges_from_the_vacuum_eV": {"r²SCAN+rVV10": {"highest_filled": -8.15, "lowest_empty": -1.93}, "HSE06-D3(BJ)": {"highest_filled": -9.09, "lowest_empty": -1.75}}}}, "precursor_on_the_clean_surfaces": {"SiO₂": {"cell": "1.45 nm², 101 atoms before the gas, 1×1 k-points and 540 eV", "whole_molecule": {"held_by": "1 bond between its In and the face's O", "shortest_distances_Å": {"its In to the face's O": 2.47}, "bader_charge_of_the_bound_molecule_e": 0.03, "binding_energy_eV": {"r²SCAN+rVV10": -0.85, "rev-vdW-DF2": -0.62, "optB88-vdW": -0.82, "HSE06-D3(BJ)": -0.8, "ωB97M-V": -0.85, "spread": "0.23 eV (27%)"}, "vibrations": "calculated", "desorption": {"log10_prefactor_per_second_at_250_C": 17.9, "log10_rate_constant_per_second": {"r²SCAN+rVV10": [9.2, 10.9, 12.0], "rev-vdW-DF2": [11.9, "at once", "at once"], "optB88-vdW": [9.6, 11.2, 12.3], "HSE06-D3(BJ)": [9.8, 11.4, 12.4], "ωB97M-V": [9.2, 10.9, 12.0], "spread": [2.7, null, null]}}}, "fastest_reaction_by_r²SCAN+rVV10_at_250_C": {"equation": "O–H* + InMe₃ → O–InMe₂* + CH₄", "sort": "exchange of its Me with the face's O–H", "lengths_at_its_top_Å": {"O–H, parting": 1.18, "In–C, parting": 2.36, "H–C, forming": 1.48, "In–O, forming": 3.19}, "barrier_eV": {"r²SCAN+rVV10": 0.23, "rev-vdW-DF2": 0.13, "optB88-vdW": 0.14, "HSE06-D3(BJ)": 0.23, "ωB97M-V": 0.44, "spread": "0.31 eV (135%)"}, "top_eV": {"r²SCAN+rVV10": -0.62, "rev-vdW-DF2": -0.5, "optB88-vdW": -0.67, "HSE06-D3(BJ)": -0.57, "ωB97M-V": -0.41, "spread": "0.26 eV (42%)"}, "reaction_energy_with_the_by_product_in_the_gas_eV": {"r²SCAN+rVV10": -1.96, "rev-vdW-DF2": -1.82, "optB88-vdW": -2.0, "HSE06-D3(BJ)": -1.85, "ωB97M-V": -1.85, "spread": "0.18 eV (9%)"}, "desorption_barrier_of_the_by_product_eV": {"r²SCAN+rVV10": 0.15, "rev-vdW-DF2": 0.12, "optB88-vdW": 0.19, "HSE06-D3(BJ)": 0.16, "ωB97M-V": 0.16, "spread": "0.07 eV (47%)"}, "vibrations": "calculated", "log10_prefactor_per_second_at_250_C": 12.7}, "log10_rate_of_the_fastest_reaction_per_site_per_second": {"r²SCAN+rVV10": [4.3, 4.2, 3.8], "rev-vdW-DF2": [4.2, 3.7, 3.0], "optB88-vdW": [4.3, 4.2, 4.0], "HSE06-D3(BJ)": [4.3, 4.1, 3.5], "ωB97M-V": [3.8, 2.9, 2.3], "spread": [0.5, 1.3, 1.7]}}}, "inhibitor_on_the_clean_surfaces": {"Mo(110)": {"cell": "1.12 nm², 64 atoms before the gas, 3×3 k-points and 510 eV", "whole_molecule": {"held_by": "1 bond between its N and the face's Mo", "shortest_distances_Å": {"its N to the face's Mo": 2.45}, "its_most_stretched_bond": "Si–N, by 5%", "bader_charge_of_the_bound_molecule_e": -0.12, "binding_energy_eV": {"r²SCAN+rVV10": -1.33, "rev-vdW-DF2": -1.1, "optB88-vdW": -1.15, "spread": "0.23 eV (17%)"}, "vibrations": "calculated", "desorption": {"log10_prefactor_per_second_at_250_C": 18.6, "log10_rate_constant_per_second": {"r²SCAN+rVV10": [3.2, 6.1, 8.1], "rev-vdW-DF2": [5.9, 8.4, 10.0], "optB88-vdW": [5.3, 7.9, 9.6], "spread": [2.7, 2.3, 1.9]}}}, "fastest_reaction_by_r²SCAN+rVV10_at_250_C": {"equation": "SiMe₃(NMe₂) → C₅H₁₄NSi* + H*, by C–H scission", "doubts": ["Some of these results are doubtful; see the notes after them."], "sort": "scission of one of its C–H bonds", "lengths_at_its_top_Å": {"C–H, parting": 1.43}, "bader_charge_of_the_gas's_atoms_at_its_end_e": -1.11, "barrier_eV": {"r²SCAN+rVV10": 0.41, "rev-vdW-DF2": 0.4, "optB88-vdW": 0.48, "spread": "0.08 eV (20%)"}, "top_eV": {"r²SCAN+rVV10": -0.92, "rev-vdW-DF2": -0.7, "optB88-vdW": -0.67, "spread": "0.25 eV (27%)"}, "reaction_energy_eV": {"r²SCAN+rVV10": -2.35, "rev-vdW-DF2": -2.03, "optB88-vdW": -1.97, "spread": "0.38 eV (16%)"}, "vibrations": "calculated", "log10_prefactor_per_second_at_250_C": 12.0, "notes_on_the_results": {"doubts": ["Its reaction energy is that of a lower form of the product, to which no way was calculated."]}}, "log10_rate_of_the_fastest_reaction_per_site_per_second": {"r²SCAN+rVV10": [5.4, 5.3, 5.3], "rev-vdW-DF2": [5.4, 5.3, 4.8], "optB88-vdW": [5.4, 5.2, 4.6], "spread": [0.0, 0.1, 0.7]}, "other_reactions": [{"equation": "SiMe₃(NMe₂) → SiC₄H₁₂N* + CH₃*", "doubts": ["Some of these results are doubtful; see the notes after them."], "r²SCAN+rVV10": {"reaction_energy_eV": -2.36}, "notes_on_the_results": {"doubts": ["Its reaction energy is that of a lower form of the product, to which no way was calculated."]}}, {"equation": "SiMe₃(NMe₂) → SiMe₃* + NMe₂*", "doubts": ["Some of these results are doubtful; see the notes after them."], "r²SCAN+rVV10": {"reaction_energy_eV": -2.42}, "notes_on_the_results": {"doubts": ["No path was found.", "On its path the molecule comes near its periodic image, so the values include that contact."]}}]}, "SiO₂": {"cell": "1.45 nm², 101 atoms before the gas, 1×1 k-points and 540 eV", "whole_molecule": {"held_by": "1 hydrogen bond between its N and the face's H", "shortest_distances_Å": {"its N to the face's H": 1.61}, "its_most_stretched_bond": "Si–N, by 3%", "bader_charge_of_the_bound_molecule_e": 0.12, "binding_energy_eV": {"r²SCAN+rVV10": -1.08, "rev-vdW-DF2": -1.06, "optB88-vdW": -1.3, "HSE06-D3(BJ)": -1.18, "ωB97M-V": -1.06, "spread": "0.24 eV (22%)"}, "vibrations": "calculated", "desorption": {"log10_prefactor_per_second_at_250_C": 18.4, "log10_rate_constant_per_second": {"r²SCAN+rVV10": [6.5, 8.8, 10.3], "rev-vdW-DF2": [6.8, 9.0, 10.5], "optB88-vdW": [4.0, 6.7, 8.6], "HSE06-D3(BJ)": [5.4, 7.9, 9.6], "ωB97M-V": [6.9, 9.1, 10.6], "spread": [2.9, 2.4, 2.0]}}}, "fastest_reaction_by_r²SCAN+rVV10_at_250_C": {"equation": "O–H* + SiMe₃(NMe₂) → O–SiMe₃* + HNMe₂", "doubts": ["Some of these results are doubtful; see the notes after them."], "sort": "exchange of its NMe₂ with the face's O–H", "lengths_at_its_top_Å": {"O–H, parting": 2.16, "H–N, forming": 1.02, "Si–O, forming": 1.93}, "barrier_eV": {"r²SCAN+rVV10": 0.45, "rev-vdW-DF2": 0.48, "optB88-vdW": 0.43, "HSE06-D3(BJ)": 0.54, "ωB97M-V": 0.38, "spread": "0.16 eV (36%)"}, "top_eV": {"r²SCAN+rVV10": -0.64, "rev-vdW-DF2": -0.59, "optB88-vdW": -0.87, "HSE06-D3(BJ)": -0.64, "ωB97M-V": -0.68, "spread": "0.28 eV (44%)"}, "reaction_energy_with_the_by_product_in_the_gas_eV": {"r²SCAN+rVV10": -0.99, "rev-vdW-DF2": -0.92, "optB88-vdW": -1.02, "HSE06-D3(BJ)": -1.01, "ωB97M-V": -1.0, "spread": "0.10 eV (10%)"}, "desorption_barrier_of_the_by_product_eV": {"r²SCAN+rVV10": 0.51, "rev-vdW-DF2": 0.47, "optB88-vdW": 0.66, "HSE06-D3(BJ)": 0.54, "ωB97M-V": 0.54, "spread": "0.19 eV (37%)"}, "vibrations": "calculated", "log10_prefactor_per_second_at_250_C": 12.1, "notes_on_the_results": {"doubts": ["An approximate top stands in for its transition state, so its rate is rough.", "Its top is a saddle that a separate search of ours found, and wasn't converged again here."]}}, "log10_rate_of_the_fastest_reaction_per_site_per_second": {"r²SCAN+rVV10": [4.4, 3.3, 2.6], "rev-vdW-DF2": [3.8, 2.8, 2.2], "optB88-vdW": [5.2, 5.1, 4.4], "HSE06-D3(BJ)": [4.1, 3.3, 2.6], "ωB97M-V": [4.8, 3.7, 2.9], "spread": [1.4, 2.3, 2.2]}}}, "inhibitor_layers": {"Mo(110)": {"form": "a layer of SiC₅H₁₄N from SiMe₃(NMe₂), held by C–Mo and N–Mo bonds (SiMe₃(NMe₂) → SiC₅H₁₄N* + ½ H₂)", "molecules_in_the_cell": 3, "molecules_per_nm2": 2.0, "height_Å": 5.5, "bonds_to_the_face": {"C–Mo": {"for_each_molecule": 2.3, "mean_Å": 2.36}, "N–Mo": {"for_each_molecule": 1.0, "mean_Å": 2.44}}, "share_of_the_face_hidden_from_above": 0.82, "widest_opening_from_above_Å": 1.9, "widest_opening_with_one_missing_Å": 7.2, "energy_of_adding_the_first_eV": {"r²SCAN+rVV10": -1.64, "rev-vdW-DF2": -1.46, "optB88-vdW": -1.42, "spread": "0.22 eV (13%)"}, "loss_by_heat": {"equation": "C₅H₁₄NSi* → CH₂* + C₄H₁₂NSi*", "doubts": ["Only the scission of one of each molecule's Si–C bonds was searched. Its other bonds may part far sooner.", "Some of these results are doubtful; see the notes after them."], "top_eV": {"r²SCAN+rVV10": 0.28, "rev-vdW-DF2": 0.26, "optB88-vdW": 0.36, "spread": "0.10 eV (36%)"}, "reaction_energy_eV": {"r²SCAN+rVV10": -0.34, "rev-vdW-DF2": -0.27, "optB88-vdW": -0.13, "spread": "0.21 eV (62%)"}, "vibrations": "calculated and estimated", "log10_rate_of_crossing_its_top_per_molecule_per_second": {"r²SCAN+rVV10": [9.5, 10.1, 10.5], "rev-vdW-DF2": [9.8, 10.3, 10.7], "optB88-vdW": [8.6, 9.4, 9.9], "spread": [1.2, 0.9, 0.8]}, "notes_on_the_results": {"doubts": ["By r²SCAN+rVV10 at 250 °C its product mostly falls back, so its rate of crossing is an upper limit on its decomposing by this path.", "In C₅H₁₄NSi* → CH₂* + C₄H₁₂NSi* nothing was followed to the gas. Its products lie where the path ended, which may be far above their lowest places. So the molecule may decompose nearly as fast as it crosses that top."]}}, "loss_by_H₂O": {"equation": "C₅H₁₄NSi* + H₂O → SiMe₃(NMe₂) + OH*", "doubts": ["Some of these results are doubtful; see the notes after them."], "top_eV": {"r²SCAN+rVV10": 0.18, "rev-vdW-DF2": 0.24, "optB88-vdW": 0.16, "spread": "0.08 eV (44%)"}, "reaction_energy_with_the_by_product_in_the_gas_eV": {"r²SCAN+rVV10": 0.45, "rev-vdW-DF2": 0.39, "optB88-vdW": 0.39, "spread": "0.06 eV (13%)"}, "the_same_with_the_product_settled_to_a_lower_form_which_the_rates_do_not_use_eV": {"r²SCAN+rVV10": -0.12, "rev-vdW-DF2": -0.11, "optB88-vdW": -0.07, "spread": "0.05 eV (42%)"}, "vibrations": "calculated", "log10_rate_per_molecule_per_second": {"r²SCAN+rVV10": [1.1, 1.3, 1.6], "rev-vdW-DF2": [0.4, 0.8, 1.1], "optB88-vdW": [1.3, 1.5, 1.7], "spread": [0.9, 0.7, 0.6]}, "notes_on_the_results": {"doubts": ["This is of H₂O's binding. The face has rearranged under the bound molecule, in that 1 of its Mo–H and 1 of its Mo–C bonds parted. The binding includes that, and no barrier to it was searched for.", "The layer is crowded, in that its weakest molecule gains 0.4 eV less than a lone one in r²SCAN+rVV10. Any one molecule's loss can relieve that, so a fast loss may only thin the layer."]}}}, "SiO₂": {"form": "a layer of SiC₃H₉ from SiMe₃(NMe₂), held by Si–O bonds, in place of some of the face's H (SiMe₃(NMe₂) + H* → SiC₃H₉* + C₂H₇N)", "molecules_in_the_cell": 4, "molecules_per_nm2": 2.8, "height_Å": 3.1, "bonds_to_the_face": {"Si–O": {"for_each_molecule": 1.0, "mean_Å": 1.67}}, "share_of_the_face_hidden_from_above": 0.79, "widest_opening_from_above_Å": 3.2, "widest_opening_with_one_missing_Å": 5.1, "face's_protons_left_in_the_cell": {"O–H": 2}, "energy_of_adding_the_first_eV": {"r²SCAN+rVV10": -1.06, "rev-vdW-DF2": -0.97, "optB88-vdW": -1.11, "HSE06-D3(BJ)": -1.12, "ωB97M-V": -1.06, "spread": "0.15 eV (14%)"}, "loss_by_heat": {"equation": "C₃H₉OSi* + H* → C₃H₁₀OSi", "doubts": ["Some of these results are doubtful; see the notes after them."], "top_eV": {"r²SCAN+rVV10": 1.49, "rev-vdW-DF2": 1.39, "optB88-vdW": 1.46, "HSE06-D3(BJ)": 1.59, "ωB97M-V": 1.52, "spread": "0.20 eV (13%)"}, "reaction_energy_with_the_by_product_in_the_gas_eV": {"r²SCAN+rVV10": 2.16, "rev-vdW-DF2": 1.95, "optB88-vdW": 2.21, "HSE06-D3(BJ)": 2.31, "ωB97M-V": 2.17, "spread": "0.36 eV (17%)"}, "vibrations": "calculated and estimated", "log10_rate_per_molecule_per_second": {"r²SCAN+rVV10": [-5.6, -1.4, 1.1], "rev-vdW-DF2": [-3.7, -0.4, 1.9], "optB88-vdW": [-6.0, -1.5, 1.2], "HSE06-D3(BJ)": [-7.2, -2.5, 0.2], "ωB97M-V": [-5.7, -1.7, 0.8], "spread": [3.5, 2.1, 1.7]}, "notes_on_the_results": {"doubts": ["Its top has no imaginary vibration among the atoms that were moved, so it's very flat, or needs more of the face to move.", "A path with a saddle 0.28 eV lower was passed over, for its poorer product or its other stages.", "The step C₃H₉OSi* + H* → C₃H₁₀OSi uses up a cell's 2 remaining acidic H, so by itself it can take at most 2 of its 4 molecules, and only thins the layer.", "The layer is crowded, in that its weakest molecule gains 0.4 eV less than a lone one in r²SCAN+rVV10. Any one molecule's loss can relieve that, so a fast loss may only thin the layer."]}}, "loss_by_H₂O": {"equation": "C₃H₉Si* + H₂O → C₃H₁₀OSi + H*", "doubts": ["Some of these results are doubtful; see the notes after them."], "top_eV": {"rev-vdW-DF2": 1.15, "HSE06-D3(BJ)": 1.27, "ωB97M-V": 1.22}, "reaction_energy_with_the_by_product_in_the_gas_eV": {"rev-vdW-DF2": 0.29, "optB88-vdW": 0.51, "HSE06-D3(BJ)": 0.46, "ωB97M-V": 0.45}, "vibrations": "calculated", "log10_rate_per_molecule_per_second": {"rev-vdW-DF2": [-12.5, -9.8], "HSE06-D3(BJ)": [-14.0, -11.0, -9.0], "ωB97M-V": [-13.4, -10.5, -8.6]}, "notes_on_the_results": {"doubts": ["The layer is crowded, in that its weakest molecule gains 0.4 eV less than a lone one in r²SCAN+rVV10. Any one molecule's loss can relieve that, so a fast loss may only thin the layer."]}}}}, "precursor_on_a_full_layer": {"Mo(110)": {"note": "These take the layer as given, though r²SCAN+rVV10 doesn't show it to stay at 150 or 250 or 350 °C.", "cell": "1.54 nm², with 151 atoms in the slab and its layer, 2×2 k-points and a cutoff of 510 eV", "whole_molecule": {"held_by": "no bond or hydrogen bond, going by distances", "shortest_distances_Å": {"its In to an inhibitor's H": 2.68}, "height_of_its_In_above_the_undisturbed_layer's_highest_heavy_atom_Å": 0.6, "bader_charge_of_the_bound_molecule_e": -0.03, "binding_energy_eV": {"r²SCAN+rVV10": -0.51, "rev-vdW-DF2": -0.36, "optB88-vdW": -0.54, "spread": "0.18 eV (35%)"}, "vibrations": "estimated", "desorption": {"log10_prefactor_per_second_at_250_C": 16.3, "log10_rate_constant_per_second": {"r²SCAN+rVV10": [11.6, 12.5, 13.1], "rev-vdW-DF2": ["at once", "at once", "at once"], "optB88-vdW": [11.3, 12.2, 12.9]}}}, "fastest_reaction_by_r²SCAN+rVV10_at_250_C": {"doubts": ["Some of these results are doubtful; see the notes after them."], "sort": "scission of its In–Me bond", "barrier_eV": {"r²SCAN+rVV10": 0.63, "rev-vdW-DF2": 0.75, "optB88-vdW": 0.88, "spread": "0.25 eV (40%)"}, "top_eV": {"r²SCAN+rVV10": 0.12, "rev-vdW-DF2": 0.39, "optB88-vdW": 0.35, "spread": "0.27 eV (225%)"}, "reaction_energy_eV": {"r²SCAN+rVV10": -2.09, "rev-vdW-DF2": -1.8, "optB88-vdW": -1.8, "spread": "0.29 eV (14%)"}, "vibrations": "estimated", "log10_prefactor_per_second_at_250_C": 10.0, "notes_on_the_results": {"doubts": ["A constrained structure stands in for its transition state, so its rate is rough.", "Its top is a structure with the whole precursor held where its way in between the inhibitors was hardest in the learned potential. That top, and so the barrier, are those of getting in between the inhibitors, and not of the change in bonds.", "The search moved inhibitors by up to 1.6 Å across the face, and the energies include that. No barrier to those moves was calculated, so the layer may block more than this shows.", "Other bonds changed too, or an inhibitor was pushed up, and the energies include that."]}}, "log10_rate_of_the_fastest_reaction_per_site_per_second": {"r²SCAN+rVV10": [-4.4, -4.0, -3.7], "rev-vdW-DF2": [-7.6, -6.6, -5.9], "optB88-vdW": [-7.1, -6.2, -5.6], "spread": [3.2, 2.6, 2.2]}}, "SiO₂": {"note": "These take the layer as given, though r²SCAN+rVV10 doesn't show it to stay at 350 °C.", "cell": "1.45 nm², with 149 atoms in the slab and its layer, 1×1 k-points and a cutoff of 540 eV", "whole_molecule": {"held_by": "no bond or hydrogen bond, going by distances", "shortest_distances_Å": {"its In to the face's O": 3.18}, "height_of_its_In_above_the_undisturbed_layer's_highest_heavy_atom_Å": -0.5, "bader_charge_of_the_bound_molecule_e": 0.02, "binding_energy_eV": {"r²SCAN+rVV10": -0.61, "rev-vdW-DF2": -0.43, "optB88-vdW": -0.74, "HSE06-D3(BJ)": -0.61, "ωB97M-V": -0.71, "spread": "0.31 eV (51%)"}, "vibrations": "estimated", "desorption": {"log10_prefactor_per_second_at_250_C": 16.3, "log10_rate_constant_per_second": {"r²SCAN+rVV10": [10.4, 11.6, 12.3], "rev-vdW-DF2": [12.5, "at once", "at once"], "optB88-vdW": [8.9, 10.3, 11.3], "HSE06-D3(BJ)": [10.3, 11.5, 12.3], "ωB97M-V": [9.2, 10.6, 11.5], "spread": [3.6, null, null]}}}, "fastest_reaction_by_r²SCAN+rVV10_at_250_C": {"equation": "O–H* + InMe₃ → O–InMe₂* + CH₄", "sort": "exchange of its Me with the face's O–H", "lengths_at_its_top_Å": {"O–H, parting": 1.24, "In–C, parting": 2.43, "H–C, forming": 1.37, "In–O, forming": 2.51}, "barrier_eV": {"r²SCAN+rVV10": 1.18, "rev-vdW-DF2": 1.32, "optB88-vdW": 1.37, "HSE06-D3(BJ)": 1.43, "ωB97M-V": 1.39, "spread": "0.25 eV (21%)"}, "top_eV": {"r²SCAN+rVV10": 0.57, "rev-vdW-DF2": 0.89, "optB88-vdW": 0.64, "HSE06-D3(BJ)": 0.82, "ωB97M-V": 0.68, "spread": "0.32 eV (56%)"}, "desorption_barrier_of_the_by_product_eV": "The products lie under 0.1 eV higher apart than where the path ended, which may be a strained state.", "vibrations": "calculated and estimated", "log10_prefactor_per_second_at_250_C": 9.5}, "log10_rate_of_the_fastest_reaction_per_site_per_second": {"r²SCAN+rVV10": [-9.7, -8.4, -7.5], "rev-vdW-DF2": [-13.5, -11.4, -10.0], "optB88-vdW": [-10.4, -9.0, -8.0], "HSE06-D3(BJ)": [-12.5, -10.7, -9.4], "ωB97M-V": [-11.0, -9.4, -8.3], "spread": [3.8, 3.0, 2.5]}, "other_reactions": [{"equation": "O–[C₃H₉Si]* + InMe₃ → O–InMe₂* + [C₃H₉Si]Me, where the inhibitor's group is in square brackets"}]}}, "precursor_on_a_layer_with_one_molecule_missing": {"Mo(110)": {"note": "These take the layer as given, though r²SCAN+rVV10 doesn't show it to stay at 150 or 250 or 350 °C.", "cell": "1.54 nm², with 130 atoms in the slab and its layer, 2×2 k-points and a cutoff of 510 eV", "not_searched": ["No further reaction was searched, since in the learned potential the precursor reacts freely with the face itself."], "whole_molecule": {"held_by": "no bond or hydrogen bond, going by distances", "shortest_distances_Å": {"its C to the face's Mo": 2.7}, "height_of_its_In_above_the_undisturbed_layer's_highest_heavy_atom_Å": -0.3, "bader_charge_of_the_bound_molecule_e": -0.06, "binding_energy_eV": {"r²SCAN+rVV10": -0.73, "rev-vdW-DF2": -0.58, "optB88-vdW": -0.71, "spread": "0.15 eV (21%)"}, "vibrations": "estimated", "desorption": {"log10_prefactor_per_second_at_250_C": 16.3, "log10_rate_constant_per_second": {"r²SCAN+rVV10": [9.0, 10.4, 11.3], "rev-vdW-DF2": [10.7, 11.8, 12.5], "optB88-vdW": [9.2, 10.6, 11.5], "spread": [1.7, 1.4, 1.2]}}}, "fastest_reaction_by_r²SCAN+rVV10_at_250_C": {"equation": "InMe₃ → InMe₂* + Me*, where the product has changes beyond this equation (1 more CH₃ parted from the In)", "doubts": ["Some of these results are doubtful; see the notes after them."], "sort": "scission of its In–Me bond", "reaction_energy_eV": {"r²SCAN+rVV10": -4.12, "rev-vdW-DF2": -3.73, "optB88-vdW": -3.63, "spread": "0.49 eV (12%)"}, "vibrations": "estimated", "notes_on_the_results": {"doubts": ["No barrier was found on the path to its product, so its rate is an upper limit.", "That nothing hinders its way from the gas is the learned potential's finding alone.", "Other bonds changed too, or an inhibitor was pushed up, and the energies include that."]}}, "log10_rate_of_the_fastest_reaction_per_site_per_second": {"r²SCAN+rVV10": [4.3, 4.3, 4.2], "rev-vdW-DF2": [4.3, 4.3, 4.2], "optB88-vdW": [4.3, 4.3, 4.2], "spread": [0.0, 0.0, 0.0]}, "other_reactions": [{"equation": "InMe₃ → its products* (In–C parted)", "doubts": ["Some of these results are doubtful; see the notes after them."], "r²SCAN+rVV10": {"reaction_energy_eV": -4.12}, "notes_on_the_results": {"doubts": ["No barrier was found.", "That nothing hinders its way from the gas is the learned potential's finding alone."]}}]}, "SiO₂": {"note": "These take the layer as given, though r²SCAN+rVV10 doesn't show it to stay at 350 °C.", "cell": "1.45 nm², with 137 atoms in the slab and its layer, 1×1 k-points and a cutoff of 540 eV", "whole_molecule": {"held_by": "bonding of its In to the face's O", "shortest_distances_Å": {"its In to the face's O": 2.49}, "height_of_its_In_above_the_undisturbed_layer's_highest_heavy_atom_Å": 0.2, "bader_charge_of_the_bound_molecule_e": -0.01, "binding_energy_eV": {"r²SCAN+rVV10": -0.72, "rev-vdW-DF2": -0.54, "optB88-vdW": -0.76, "HSE06-D3(BJ)": -0.71, "ωB97M-V": -0.74, "spread": "0.22 eV (31%)"}, "vibrations": "estimated", "desorption": {"log10_prefactor_per_second_at_250_C": 17.9, "log10_rate_constant_per_second": {"r²SCAN+rVV10": [10.7, 12.1, 13.0], "rev-vdW-DF2": [12.9, "at once", "at once"], "optB88-vdW": [10.2, 11.7, 12.7], "HSE06-D3(BJ)": [10.8, 12.2, 13.1], "ωB97M-V": [10.4, 11.9, 12.8], "spread": [2.7, null, null]}}}, "fastest_reaction_by_r²SCAN+rVV10_at_250_C": {"equation": "O–H* + InMe₃ → O–InMe₂* + CH₄", "sort": "exchange of its Me with the face's O–H", "lengths_at_its_top_Å": {"O–H, parting": 1.13, "In–C, parting": 2.42, "H–C, forming": 1.52, "In–O, forming": 2.41}, "barrier_eV": {"r²SCAN+rVV10": 0.66, "rev-vdW-DF2": 0.73, "optB88-vdW": 0.72, "HSE06-D3(BJ)": 0.81, "ωB97M-V": 0.81, "spread": "0.15 eV (23%)"}, "top_eV": {"r²SCAN+rVV10": -0.06, "rev-vdW-DF2": 0.19, "optB88-vdW": -0.04, "HSE06-D3(BJ)": 0.09, "ωB97M-V": 0.07, "spread": "0.25 eV"}, "reaction_energy_with_the_by_product_in_the_gas_eV": {"r²SCAN+rVV10": -1.57, "rev-vdW-DF2": -1.32, "optB88-vdW": -1.54, "HSE06-D3(BJ)": -1.43, "ωB97M-V": -1.55, "spread": "0.25 eV (16%)"}, "desorption_barrier_of_the_by_product_eV": {"r²SCAN+rVV10": 0.2, "rev-vdW-DF2": 0.2, "optB88-vdW": 0.29, "HSE06-D3(BJ)": 0.23, "ωB97M-V": 0.21, "spread": "0.09 eV (45%)"}, "vibrations": "calculated and estimated", "log10_prefactor_per_second_at_250_C": 11.9}, "log10_rate_of_the_fastest_reaction_per_site_per_second": {"r²SCAN+rVV10": [-1.2, -1.3, -1.4], "rev-vdW-DF2": [-4.1, -3.7, -3.4], "optB88-vdW": [-1.3, -1.5, -1.5], "HSE06-D3(BJ)": [-3.0, -2.8, -2.6], "ωB97M-V": [-2.7, -2.6, -2.5], "spread": [2.9, 2.4, 2.0]}, "other_reactions": [{"equation": "O–[C₃H₉Si]* + InMe₃ → O–InMe₂* + [C₃H₉Si]Me, where the inhibitor's group is in square brackets", "r²SCAN+rVV10": {"reaction_energy_with_the_by_product_in_the_gas_eV": 0.06}}]}}, "comparison": {"about": "These are calculated steps on ideal slabs, and no forecast of whether or where a film grows, even where the methods agree. A rule that we built on such steps called 22 of 50 published cases of selective deposition rightly (44%), where always saying “no selectivity” gets 25. What follows comes from the same states as the rates above. The precursor's uptake is how often an empty site gains it for at least a second. Where the bound molecule stays that long, every collision is assumed to count, less any that a calculated saddle before that state turns back. Otherwise it's the collisions times the chance of its likeliest reaction that leaves its central atom there. It has a range where a product can fall back or carry that atom off, or where the whole molecule, if it ignored its neighbours, would fill most sites but leaves within a second, as the further step that uses that state up takes a second or no time. Where r²SCAN+rVV10 has a by-product leave within that second, its calculated exit is the further step, and gives no range. By our own criterion the inhibitor stays where a lone molecule takes the layer's form within 100 s at 100 Pa, and then can't return to the gas within a second. A form that loses an H to a metal, or an acidic one to a bare metallic nitride's N or a metal's adsorbed O (whose hop to the metal is assumed), stays instead unless it's over 0.2 eV uphill in free energy, with that H adsorbed or gone as H₂ at 0.1 Pa, and always where we lack the H's energy. The layer is then taken to be complete, unless heat removes one of its molecules, or takes one over the top of a scission on a metal (other than a β hydrogen's), within a second, which may only thin it, and the precursor then has no rate. Nor has it where a form that wouldn't last crosses such a top, or loses one of two fragments other than H, sooner than it returns to the gas. Otherwise, where no form stays the surface is taken to be clean, though a few molecules may still break there, and where only another form does, whose layer wasn't calculated, the precursor has no rate. A layer is full by our own cut-off on what a further molecule gains, and a missing molecule's site is as it was before the inhibitor came. Further bonds, cross-links and reactions of a molecule's leftover ligands are left out, and only a few sorts of loss were searched. A form that has given off a by-product is assumed not to return, though on a hydroxylated oxide it might, by taking a neighbouring OH's proton.", "the_inhibitor's_fate": {"Mo(110)": {"note": "These leave out a possible way of decomposing, which wasn't searched.", "r²SCAN+rVV10": ["thins or decomposes", "thins or decomposes", "thins or decomposes"], "rev-vdW-DF2": ["thins or decomposes", "thins or decomposes", "thins or decomposes"], "optB88-vdW": ["thins or decomposes", "thins or decomposes", "thins or decomposes"]}, "SiO₂": {"r²SCAN+rVV10": ["stays", "stays", "is thinned by heat"], "rev-vdW-DF2": ["stays", "stays", "is thinned by heat"], "optB88-vdW": ["stays", "stays", "is thinned by heat"], "HSE06-D3(BJ)": ["stays", "stays", "is thinned by heat"], "ωB97M-V": ["stays", "stays", "is thinned by heat"]}}, "log10_of_the_precursor's_uptake_on_Mo(110)_over_that_on_SiO₂": {"without the inhibitor": {"r²SCAN+rVV10": [0.0, 0.1, 0.4], "rev-vdW-DF2": [0.1, 0.6, 1.2], "optB88-vdW": [0.0, 0.0, 0.2], "spread": [0.1, 0.6, 1.0]}}, "at_250_C": {"the inhibitor": "By r²SCAN+rVV10, on Mo(110) the inhibitor thins or decomposes, and on SiO₂ it stays. On Mo(110) heat breaks up a better-held molecule of the layer in very roughly 10^-10 s (C₅H₁₄NSi* → CH₂* + C₄H₁₂NSi*, -0.3 eV), though its fragments may rejoin. What that leaves can differ from the calculated gap. On Mo(110) H₂O removes a better-held molecule of the layer in about 10^-1 s (C₅H₁₄NSi* + H₂O → SiMe₃(NMe₂) + OH*, +0.4 eV), which may only thin it, as it's crowded. What that leaves can differ from the calculated gap. On SiO₂ the inhibitor's own barrier is rough, as its top is no saddle. On SiO₂ heat removes a better-held molecule of the layer in very roughly 10^1 s (C₃H₉OSi* + H* → C₃H₁₀OSi, +2.2 eV), but that uses up the acidic H, and so only thins it. What that leaves can differ from the calculated gap. On SiO₂ one more molecule would still lower the free energy, by about 0.5 eV. On SiO₂ our full layer is denser than most measured trimethylsilyl layers on silica, so a real one may block far less.", "without the inhibitor": "By r²SCAN+rVV10, on Mo(110) the precursor is taken up by reacting (InMe₃ → InCH₃* + CH₃* + CH₃*, in which further bonds part too), at about 10^4 s⁻¹. On Mo(110) DFT didn't search for a barrier on the way to that path's start, so the rate may be too high. On SiO₂ the precursor is taken up by reacting (O–H* + InMe₃ → O–InMe₂* + CH₄), at about 10^4 s⁻¹. Its calculated uptake is within tenfold on the two by all 3 methods. It's over 1 s⁻¹ on both by all 3 methods."}}, "run_times": {"about": "Measured hours of all the calculations that this pair draws on, most of which other records share. A card is a GPU.", "programs": ["dft", "dft", "PET-MAD-S 1.6.0", "simple-dftd3 1.7"], "r²SCAN+rVV10": {"core_hours": 1491.69}, "rev-vdW-DF2": {"core_hours": 135.15}, "optB88-vdW": {"core_hours": 142.82}, "HSE06-D3(BJ)": {"core_hours": 25.47, "card_hours": 0.13}, "ωB97M-V": {"core_hours": 118.55, "card_hours": 0.23}, "searches, and other runs": {"core_hours": 514.49, "card_hours": 0.18}}}